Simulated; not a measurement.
{"formula": "TiPtBi", "space_group": "R-3m", "property": "plasma frequency and Fermi velocity", "method": {"name": "r²SCAN+rVV10", "program": "The DFT code and BoltzTraP2 26.3.1", "known_error": "In our tests on 28 metals, its plasma frequencies missed the measured ones by 13% in the median and were mostly too high, most of all in the magnets Fe and FeSn, at 1.7 and 2.6 times the measured."}, "notes": ["BoltzTraP2 interpolated the bands from 169 irreducible k-points. The sums over the Fermi surface are at 300 K, without spin–orbit coupling. The plasma frequency is Drude's, unscreened. All electrons are taken to have one mean free path λ, which isn't calculated. Correlations that make electrons heavier are left out."], "structure": {"cell": {"a": 4.428, "c": 24.624}, "sites": [["Ti", "6c", 0, 0, 0.1279], ["Pt", "6c", 0, 0, 0.2273], ["Bi", "6c", 0, 0, 0.3883]], "relaxed_in": "r²SCAN+rVV10", "starting_structure": "a calculated one from the Alexandria database"}, "values": {"plasma_frequency_eV": 2.42, "rms_fermi_velocity_1e5_m_per_s": 3.12, "resistivity_times_mean_free_path_1e-16_ohm_m2": 28.3, "lowest_plasma_frequency_eV": 1.65, "highest_plasma_frequency_eV": 2.73, "resistivity_times_mean_free_path_along_best_axis_1e-16_ohm_m2": 23.7, "resistivity_times_mean_free_path_along_worst_axis_1e-16_ohm_m2": 46.4}, "ground_state": {"method": "r²SCAN+rVV10", "program": "dft", "energy_above_hull_meV_per_atom": 83, "magnetic_order": "none"}, "notes_on_the_results": {"notes": ["The plasma frequency is 2.73 eV in the ab plane and 1.65 along c, with a root mean square of 2.42. On their own k-mesh, these sums have 0.54 states per eV and atom at the Fermi level.", "The resistivity times λ is 23.7 × 10⁻¹⁶ Ω m² in the ab plane and 46.4 along c, with a harmonic mean of 28.3."]}, "run_times": {"this_property": ["r²SCAN+rVV10 single point with band energies (6 atoms, 392 k-points, bands at 66 k-points): 19 s on 4 vCPUs (Intel Xeon).", "r²SCAN+rVV10 single point with band energies, 2 runs (6 atoms, 392 k-points): 7 s (bands at 320 k-points) and 11 s (bands at 169 k-points) on 16 vCPUs.", "BoltzTraP2, band interpolation and Boltzmann transport, 2 runs (6 atoms, 2 bands): 2 s (66 irreducible k-points) and 3 s (169 irreducible k-points) on 4 vCPUs (AMD EPYC).", "Together these used 6.4 vCPU-minutes."]}}